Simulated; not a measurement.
{"formula": "K2CrO4", "space_group": "Pnma", "property": "an error bar on a formation energy", "method": {"name": "BEEF-vdW's ensemble, starting from the crystal as relaxed in r²SCAN", "program": "VASP 6.6.1", "settings": {"compare": "elements"}, "run_in": "BEEF-vdW", "as_run": ["Energies in BEEF-vdW, by VASP. Each spread is one standard deviation over its ensemble of functionals, with the structures and densities held.", "The crystal was relaxed again in BEEF-vdW, without spin, as its ground state had no moments, and its volume grew by 10.0%."], "by_quantity": ["formation energy: BEEF-vdW, with its ensemble's spread"], "in_general": "The crystal, its elements and competing phases are relaxed in BEEF-vdW, which has an ensemble of variants (Wellendorff et al., 2012). All variants are GGAs with the same dispersion, so their spread misses shared errors. Of our 124 nonmagnetic compounds, 65% had a measured enthalpy within one spread. BEEF-vdW's formation enthalpies averaged 0.18 eV per atom too shallow for insulators, 0.12 for carbides, nitrides and borides, and about right for intermetallics. VASP gives the energies, their parts, forces and stresses, and ASE makes the ensemble's members from the parts. Our own scripts step the structures to their minima, take differences between phases, and work out the members' spread and shares."}, "notes": ["Energies in BEEF-vdW, by VASP. Each spread is one standard deviation over its ensemble of functionals, with the structures and densities held.", "It wasn't set against any competing phase."], "caution": "Some of these results are doubtful; see the notes after them.", "structure": {"cell": {"a": 7.632, "b": 5.857, "c": 10.349}, "sites": [["K", "4c", 0.0125, 0.25, 0.1978], ["K", "4c", 0.3363, 0.25, 0.9157], ["Cr", "4c", 0.2713, 0.25, 0.5782], ["O", "4c", 0.1996, 0.25, 0.4282], ["O", "4c", 0.4856, 0.25, 0.581], ["O", "8d", 0.1962, 0.0214, 0.6513]], "relaxed_in": "r²SCAN", "starting_structure": "a measured one from the Crystallography Open Database"}, "values": {"formation_energy_in_BEEF-vdW_in_eV_per_atom": "-2.095 (relaxed again to a volume 10% larger than its ground state's)", "spread_of_the_formation_energy_over_BEEF-vdW's_ensemble_in_eV_per_atom": "0.195 (relaxed again to a volume 10% larger than its ground state's)"}, "notes_on_the_results": {"notes": ["The crystal was relaxed again in BEEF-vdW, without spin, as its ground state had no moments, and its volume grew by 10.0%.", "Formation energy: −2.095 eV per atom, with a spread of 0.195, from bcc K (space group Im-3m), antiferromagnetic bcc Cr (space group Im-3m) and O₂ molecules.", "In BEEF-vdW the crystal relaxed again to a volume 10% larger than its ground state's. So a difference from a value for the ground state's structure may be partly the structure's."], "on_the_method": {"uncertainty_of_the_calculation": {"formation energy": "0.19 eV per atom"}}}, "run_times": {"this_calculation": ["VASP, BEEF-vdW single point, 2 runs (28 atoms): 47 s (12 k-points, light settings) and 3.2 min (54 k-points) on 32 vCPUs (Intel Xeon).", "The learned potential PET-OMat, finite-difference Hessian to precondition DFT's relaxation (28 atoms): 11 s on 4 vCPUs (AMD EPYC).", "VASP, BEEF-vdW relaxation (28 atoms, 12 k-points, 5 steps): 9.8 min on 32 vCPUs (AMD EPYC).", "VASP, BEEF-vdW single point with its error ensemble (28 atoms, 54 k-points): 3.8 min on 32 vCPUs (AMD EPYC).", "VASP, BEEF-vdW single point with its error ensemble, 3 runs: from 21 s (1 atom, 12×12×12 k-mesh) to 4.4 min (2 atoms, 1 k-point, spin-polarised) on 16 vCPUs, summing to 5.4 min.", "Together these used 11 vCPU-hours."]}}